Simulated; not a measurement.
{"formula": "HfTi2Mn9", "space_group": "C2/m", "property": "orbital make-up of the electronic states", "method": {"name": "r²SCAN, with Löwdin's projections of the states", "program": "our DFT code", "known_error": "In our tests on 61 crystals, our DFT code and VASP agreed within 0.05 eV on a centre and 1 point on a share nine times in ten, but another choice of orbitals often changes a share by 10 to 60% of itself, and typically moves a centre by 0.1 eV, or by 0.3 for an early metal's d and 0.7 for a metal's p."}, "notes": ["Our DFT code projects the states on free atoms' orbitals, made orthogonal by Löwdin's method, and our own script averages over energy, so counts and shares are approximate.", "A shell's centre is the mean energy of the middle 80% of its filled states, over all its element's atoms, and its marks are the means around their 10% and 90% points. Its count includes its share of the bonds, so a formally empty shell has one too.", "Energies are from the Fermi level, and states are counted down to −12 eV, or −17 for Hf 5d and Ti 3d. A shell may have gaps between its marks, so its centre is a mean and needn't be a level. Weight in a distant band can pull a mark far out, and the centre too.", "Densities of states are of both spins, and are converged to about 5%, except beside narrow peaks and in dips. Those at the Fermi level are averaged over about 0.1 eV, so beside a steep edge they take in its tail.", "The rest of the states lies in shells that aren't named, such as most elements' outer s, or in no orbital, as between the atoms. Most metals' empty p shells aren't projected on, so their neighbours' counts and shares take in part of that weight.", "These states are calculated without spin–orbit coupling, which would split Hf 5d.", "The remaining notes are on the crystal's structure and ground state.", "r²SCAN can give a metal moments that are too large, or that the real one lacks, and can choose the wrong order.", "r²SCAN's large moments on Mn made several metals' volumes over 5% too large in our tests."], "structure": {"cell": {"a": 8.649, "b": 5.058, "c": 8.54, "beta": 110.79}, "sites": [["Hf", "2a", 0, 0, 0], ["Ti", "4i", 0.1277, 0, 0.4229], ["Mn", "2d", 0, 0.5, 0.5], ["Mn", "4i", 0.3341, 0, 0.0104], ["Mn", "4i", 0.4084, 0, 0.7348], ["Mn", "8j", 0.1737, 0.2469, 0.7426]], "relaxed_in": "r²SCAN", "starting_structure": "a calculated one from the Alexandria database"}, "values": {"filled_shells": {"Hf 5d": {"electrons_per_atom": 3.2, "centre_eV": -2.01, "lower_mark_eV": -4.5, "upper_mark_eV": -0.4}, "Ti 3d": {"electrons_per_atom": 2.9, "centre_eV": -1.43, "lower_mark_eV": -3.7, "upper_mark_eV": -0.3}, "Mn 3d": {"electrons_per_atom": 5.7, "centre_eV": -2.84, "lower_mark_eV": -4.2, "upper_mark_eV": -0.9}}, "states_at_the_fermi_level_per_eV_per_atom": 0.58, "mean_states_per_eV_per_atom_in_ranges_from_the_fermi_level": {"−1.5 to 0 eV": 0.96, "−0.3 to 0 eV": 0.76, "0 to 0.3 eV": 0.59, "0 to 1.5 eV": 1.2}, "shares_at_the_fermi_level_percent": {"Mn 3d": 56, "Ti 3d": 20, "Hf 5d": 7, "the rest": 17}, "states_at_the_fermi_level_per_eV_per_atom_of_its_element": {"Hf 5d": 0.5, "Ti 3d": 0.69, "Mn 3d": 0.44}}, "ground_state": {"method": "r²SCAN", "program": "our DFT code", "energy_above_hull_meV_per_atom": 83, "magnetic_order": "antiferromagnetic"}, "notes_on_the_results": {"notes": ["Within 1.5 eV of the Fermi level the density of states, per eV and atom and averaged over about 0.1 eV, is highest (1.61) at +1.15 eV. Within 1.5 eV of the Fermi level it is lowest (0.58) at the Fermi level.", "The remaining notes are on the crystal's structure and ground state.", "The crystal's relaxation began in space group R-3m with 12 atoms in the primitive cell, and didn't keep that symmetry."]}, "run_times": {"this_property": ["Our DFT code, r²SCAN single point with density of states (24 atoms, 256 k-points, 1,568-point k-mesh for the density of states, spin-polarised): 5.7 min on 16 vCPUs (AMD EPYC)."]}}